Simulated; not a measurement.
{"formula": "Rb2BeSiSe4", "space_group": "Fddd", "property": "relaxed structure and formation energy", "method": {"name": "r²SCAN+rVV10", "program": "dft"}, "notes": ["A learned potential took the relaxation's first steps, and DFT finished it. No distortion of lower symmetry was looked for, except any that an order of spins or orbitals brings, so the crystal may be unstable against one.", "The hull is built from a list of measured and predicted phases of these elements, in the same method. Most of those were relaxed by a learned potential and then loosely by DFT, which in a few left the potential's cell as it was.", "The formation energy is relative to bcc Rb, hcp Be, diamond Si and trigonal Se.", "Our list of phases has no other structure of this formula, so none was compared.", "The gap in r²SCAN+rVV10 is typically 20 to 30% too narrow, by our tests."], "values": {"formation_energy_eV_per_atom": -1.083, "energy_above_hull_meV_per_atom": 12, "cohesive_energy_eV_per_atom": 3.73, "band_gap_eV": 2.72, "gap_is_direct": false, "least_direct_gap_eV": 2.92, "density_g_per_cm3": 3.77, "volume_Å3_per_atom": 28.86, "magnetic_order": "none", "dimensions_of_bonding": 3, "is_polar": false, "nearest_neighbours_Å": {"Be–Se": 2.26, "Si–Se": 2.27, "Rb–Se": 3.58}, "neighbours": {"Rb": "8 Se (4 at 3.58 and 4 at 3.62 Å)", "Be": "4 Se at 2.26 Å [BeSe₄ tetrahedron, angles 102 to 114°]", "Si": "4 Se at 2.27 Å [SiSe₄ tetrahedron, angles 102 to 114°]", "Se": "1 Be at 2.26 Å, 1 Si at 2.27 Å and 4 Rb (2 at 3.58 and 2 at 3.62 Å)"}, "shortest_distances_of_other_pairs_Å": {"Be–Si": 2.85}, "lowest_mixture_of_other_formulas": [{"formula": "Rb2SiSe3", "space_group": "C2/m", "share_of_atoms": 0.75, "formation_energy_eV_per_atom": -1.146, "structure_is_by_analogy": true}, {"formula": "BeSe", "space_group": "F-43m", "share_of_atoms": 0.25, "formation_energy_eV_per_atom": -0.943, "structure_is_from": "the Materials Project"}], "energy_above_that_mixture_meV_per_atom": 12}, "structure": {"origin_choice": 2, "cell": {"a": 5.703, "b": 13.408, "c": 24.153}, "sites": [["Rb", "16g", 0.125, 0.125, 0.3048], ["Be", "8a", 0.125, 0.125, 0.125], ["Si", "8b", 0.125, 0.125, 0.625], ["Se", "32h", 0.1245, 0.2826, 0.4267]], "relaxed_in": "r²SCAN+rVV10", "before_relaxation": {"source": "a calculated one from the Alexandria database", "space_group": "Fddd", "origin_choice": 2, "cell": {"a": 5.778, "b": 14.017, "c": 24.807}, "sites": [["Rb", "16g", 0.125, 0.125, 0.3052], ["Be", "8a", 0.125, 0.125, 0.125], ["Si", "8b", 0.125, 0.125, 0.625], ["Se", "32h", 0.1236, 0.2854, 0.4251]]}}, "notes_on_the_results": {"notes": ["Through its 4 Se, Be shares edges with 2 Si. Through its 4 Se, Si shares edges with 2 Be. That count leaves out Rb.", "No moments survive from a start with parallel spins.", "The band gap is indirect, from Γ to a point near k = (0.33, 1, 1). The least direct gap lies at a point near k = (0.6, 0, 0). Here k is in the reciprocal axes of the conventional cell."], "on_the_method": {"known_error": "On compounds with a large volume per atom in our tests, it missed measured formation enthalpies by 0.06 eV per atom and volumes by 1.7% on average. Its competing phases and elements may have used any of our builds. Put on one zero, their energies agreed within 0.13 meV per atom in nine of ten, but about one magnetic run in fifty ended in another state."}}, "run_times": {"relaxation_and_ground_state": ["The learned potential PET-MAD, first guess at the structure, which DFT may not use (16 atoms): 10 s on 4 vCPUs (AMD EPYC).", "r²SCAN+rVV10 single point, 2 runs (16 atoms): 36 s (20 k-points, spin-polarised) and 36 s (80 k-points) on 4 vCPUs (Intel Xeon).", "r²SCAN+rVV10 relaxation (16 atoms, 20 k-points, 6 steps): 11 s on 16 vCPUs (AMD EPYC).", "r²SCAN+rVV10 single point with band energies, 2 runs (16 atoms, 20 k-points): 9 s (bands at 46 k-points) and 19 s (bands at 64 k-points) on 16 vCPUs.", "Together these used 16 vCPU-minutes."]}}